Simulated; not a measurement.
{"formula": "Ga3AlAs4", "space_group": "P-43m", "property": "a dopant's or impurity's charge states, levels and formation energy", "of": {"defect": "interstitial H"}, "series": ["Guests between the atoms in Ga3AlAs4 (P-43m)", "H between the atoms in different crystals"], "results": {"r²SCAN": {"method": {"name": "r²SCAN supercell at one k-point, searched from several starting structures in PBEsol, corrected for its size, and set against HSE06's band edges, with the energies of the states that are stable or nearly so from a larger supercell of 96 atoms at four k-points", "program": "VASP 6.6.1 for the supercells and the alignment of the band edges, and our DFT code for the host's permittivities, gap in HSE06 and competing phases, with our own scripts for the search, the relaxations and the size correction", "known_error": "As it's run here, 10 levels of interstitial hydrogen were 0.07 eV from measured ones on average, or 25% of their mean depth, and mostly too deep. The tests of the method as it's run here weren't blind: the calculation, and our rules for which values count, were refined after results on those cases had been seen, though nothing was fitted to them. With earlier builds and no larger supercell, a blind test passed our mark on hydrogen in eight semiconductors, whose depths were 0.07 eV from measured ones on average (17% of the mean depth). Formation energies were checked only for 8 interstitial 3d metals in Si, and were 0.43 eV (16%) from measured ones on average, and mostly too low.", "formation_energies": "They are VASP's, all shifted by under 0.01 eV, which is our DFT code's difference from it on single points at a charge of +1, each with its own elements. That is because VASP's PAW files here are lighter."}, "values": {"host_band_gap_in_HSE06_eV": 1.67, "stable_charges": [1, -1], "transition_levels": [{"charges": "+1/-1", "above_valence_band_eV": 0.87, "below_conduction_band_eV": 0.8}], "formation_energy_with_fermi_level_at_valence_band_top_eV": {"+1": 1.33, "0": 2.7, "-1": 3.08}, "formation_energy_with_fermi_level_in_mid_gap_eV": 2.17, "growth_for_these_energies": {"favours_the_defect": "most", "chemical_potentials_from_elements_at_0_K_eV": {"H": -0.71}, "in_equilibrium_with": ["H₂ gas at 1000 K and 1 bar"]}}, "bader_charges": {"method": "Bader's partition of r²SCAN's density in our DFT code, on VASP's structures and spins, in units of e. They are usually much smaller than formal charges.", "by_the_cell's_charge": {"+1": {"guest": -0.31, "nearest_neighbours": [{"element": "Ga", "count": 1, "mean_charge": 0.78, "in_the_perfect_crystal": 0.77}, {"element": "As", "count": 1, "mean_charge": -0.57, "in_the_perfect_crystal": -1.1}]}, "−1": {"guest": -0.74, "nearest_neighbours": [{"element": "Al", "count": 1, "mean_charge": 2.16, "in_the_perfect_crystal": 2.1}]}}}, "second_code": {"method": "Our DFT code repeated the stable states in r²SCAN as single points on VASP's structures and spins, with its own PAW files and its own energies of the elements. It then searched each for a lower electronic state, with the spin free and the atoms held. The structures, the band edges, any change in a larger supercell and any hydrogen-like estimate are taken from the first calculation, so those aren't checked.", "levels_above_valence_band": {"(+1/−1)": {"VASP_eV": 0.87, "dft_eV": 0.88, "difference_as_percent_of_the_gap": 0.4}}, "formation_energy_from_the_elements_in_mid_gap": {"VASP_eV": 1.46, "dft_eV": 1.46, "difference_as_percent": 0.3}, "search_by_charge": {"+1": "It found no state more than 0.05 eV lower.", "−1": "It found no state more than 0.05 eV lower."}}, "g0w0": {"method": "Our DFT code ran G₀W₀ from r²SCAN, without spin–orbit coupling, on the host's own cell, with a k-mesh of 3×3×3, and on the defect's closed shells, with the supercell's 48 sites and one k-point. A closed shell's quasiparticle gives the level with the atoms held, and our own code corrects that for the cell's size, taking its charge as a point. VASP's energy of the relaxation that follows is added where an electron leaves, and subtracted where one arrives. A level that takes several electrons at once is the mean of its steps. These levels weren't converged in the cell's size or checked against measurements, and a d or f level can depend strongly on the functional from which G₀W₀ starts.", "host's_gap_eV": 1.77, "levels": {"(+1/−1)": {"r²SCAN's_level_as_percent_of_HSE06's_gap": 52, "G₀W₀'s_level_above_its_valence_band_eV": 0.99, "as_percent_of_its_gap": 56, "steps": [{"from_charge": 1, "to_charge": 0, "G₀W₀'s_level_with_the_atoms_held_eV": 1.81, "r²SCAN's_relaxation_energy_eV": 0.25, "change_in_a_larger_supercell_eV": 0.02}, {"from_charge": -1, "to_charge": 0, "G₀W₀'s_level_with_the_atoms_held_eV": 0.01, "r²SCAN's_relaxation_energy_eV": 0.42, "change_in_a_larger_supercell_eV": -0.03}]}}}}, "HSE06": {"method": {"name": "HSE06 supercell at one k-point, with the atoms relaxed from where r²SCAN left them after a search in PBEsol, and corrected for its size, with r²SCAN's changes of energy in a larger supercell of 96 atoms at four k-points", "program": "Our DFT code, after the semilocal runs in VASP 6.6.1, with our own scripts for the search, the relaxations and the size correction", "known_error": "As it's run here, 10 levels of interstitial hydrogen were 0.06 eV from measured ones on average, or 23% of their mean depth. The tests of the method as it's run here weren't blind: the calculation, and our rules for which values count, were refined after results on those cases had been seen, though nothing was fitted to them. With an earlier build of VASP, no larger supercell and the atoms held, a blind test passed our mark on hydrogen in eight semiconductors, whose depths were 0.09 eV from measured ones on average (20% of the mean depth)."}, "values": {"host_band_gap_eV": 1.67, "stable_charges": [1, -1], "transition_levels": [{"charges": "+1/-1", "above_valence_band_eV": 0.9, "below_conduction_band_eV": 0.77}]}}, "DD-RSH-CAM": {"method": {"name": "DD-RSH-CAM supercell at one k-point, with the atoms relaxed from where r²SCAN left them after a search in PBEsol, and corrected for its size, with r²SCAN's changes of energy in a larger supercell of 96 atoms at four k-points", "program": "Our DFT code, after the semilocal runs in VASP 6.6.1, with our own scripts for the search, the relaxations and the size correction", "known_error": "As it's run here, 10 levels of interstitial hydrogen were 0.18 eV from measured ones on average, or 67% of their mean depth, and mostly too deep. We count that as a miss. The tests of the method as it's run here weren't blind: the calculation, and our rules for which values count, were refined after results on those cases had been seen, though nothing was fitted to them. With an earlier build of VASP, no larger supercell and the atoms held, a blind test passed our mark on hydrogen in eight semiconductors, whose depths were 0.13 eV from measured ones on average (29% of the mean depth)."}, "values": {"host_band_gap_eV": 1.89, "stable_charges": [1, -1], "transition_levels": [{"charges": "+1/-1", "above_valence_band_eV": 0.91, "below_conduction_band_eV": 0.98}]}}}, "formation_energy_from_the_elements_in_mid_gap": {"about": "The guest comes from its element at 0 K, and any atom that it replaces returns to its own, so no compound limits their chemical potentials. The Fermi level is in the middle of HSE06's gap, and each method has its own lowest charge there. The elements have r²SCAN's structures and magnetic orders in each method, but for weak moments and moves worth under 0.05 eV, and any change that r²SCAN found in a larger supercell is added in each. Unless it's noted otherwise, the r²SCAN and rev-vdW-DF2 values are VASP's, shifted by our DFT code's difference from it on single points in r²SCAN. The HSE06 value comes from the same code and supercells as its levels, with no dispersion forces. The rev-vdW-DF2 value comes from single points in VASP on r²SCAN's structures and spins, at each charge within 0.5 eV of the lowest in r²SCAN. HSE06's and rev-vdW-DF2's formation energies haven't been checked against measurements. The charge in mid-gap is +1 in r²SCAN, +1 in HSE06, −1 in rev-vdW-DF2.", "r²SCAN": {"program": "VASP, shifted towards our DFT code", "charge": 1, "energy_eV": 1.46}, "HSE06": {"program": "our DFT code", "charge": 1, "energy_eV": 1.46, "by_charge_with_fermi_level_at_valence_band_top_eV": {"+1": 0.62, "−1": 2.42}}, "rev-vdW-DF2": {"program": "VASP, shifted towards our DFT code", "charge": -1, "energy_eV": 1.39}, "agreement": {"on_the_sign": "they agree", "spread_eV": 0.07, "spread_as_percent_of_the_mean_size": 5}}, "explaining_quantities": {"about": "These are for the first supercell, and the charges that came out stable, except those whose energy is only an estimate. Each functional relaxes from the last one's structure, and stops once it's predicted to gain under 8 meV more (16 in r²SCAN, after its first step), so distances may be a few hundredths of an Å off its own minimum, or still the last one's. One k-point can split bonds that should be equal, by as much as 6% for a soft centre in a narrow gap, and so a splitting of that size doesn't show a real distortion. A guest's move off its site may be false too. Orbitals are Kohn–Sham ones at the supercell's one k-point, which misses the band edges, and count from that functional's own valence-band top with no correction for the cell's charge, so they aren't transition levels. The nearest atoms needn't all be bonded.", "host_band_edges_on_r²SCAN's_structure_with_the_mean_potentials_aligned": {"r²SCAN": {"valence_band_top_eV": 0.0, "conduction_band_bottom_eV": 1.28}, "HSE06": {"valence_band_top_eV": -0.18, "conduction_band_bottom_eV": 1.49}}, "host_static_permittivity_in_r²SCAN_principal_values": [12.6, 12.6, 12.6], "r²SCAN": {"moments_and_shares": "within VASP's atomic spheres", "by_charge": {"+1": {"nearest_atoms_Å": {"As": [1.54, 3.03], "Ga": [1.84, 3.05]}, "largest_move_of_a_host_atom_Å": 0.52, "the_cell's_moment_μB": 0, "highest_filled_orbital": {"eV": -0.69, "percent_on_the_guest": 0}, "lowest_empty_orbital": {"eV": 1.51, "percent_on_the_guest": 3}}, "-1": {"nearest_atoms_Å": {"Al": [1.66], "Ga": [2.45, 2.51, 2.55]}, "largest_move_of_a_host_atom_Å": 0.53, "the_cell's_moment_μB": 0, "highest_filled_orbital": {"eV": -0.2, "percent_on_the_guest": 24}, "lowest_empty_orbital": {"eV": 1.95, "percent_on_the_guest": 0}}}}, "HSE06": {"moments_and_shares": "Hirshfeld's and Voronoi's, in our DFT code", "by_charge": {"+1": {"nearest_atoms_Å": {"As": [1.52, 3.07], "Ga": [1.87, 3.05]}, "largest_move_of_a_host_atom_Å": 0.53, "the_cell's_moment_μB": 0, "highest_filled_orbital": {"eV": -0.73, "percent_on_the_guest": 0}, "lowest_empty_orbital": {"eV": 1.93, "percent_on_the_guest": 8}}, "-1": {"nearest_atoms_Å": {"Al": [1.72], "Ga": [2.43, 2.48, 2.52]}, "largest_move_of_a_host_atom_Å": 0.55, "the_cell's_moment_μB": 0, "highest_filled_orbital": {"eV": -0.29, "percent_on_the_guest": 26}, "lowest_empty_orbital": {"eV": 2.29, "percent_on_the_guest": 0}}}}, "DD-RSH-CAM": {"moments_and_shares": "Hirshfeld's and Voronoi's, in our DFT code", "by_charge": {"+1": {"nearest_atoms_Å": {"As": [1.51, 3.07], "Ga": [1.87, 3.04]}, "largest_move_of_a_host_atom_Å": 0.53, "the_cell's_moment_μB": 0, "highest_filled_orbital": {"eV": -0.72, "percent_on_the_guest": 0}, "lowest_empty_orbital": {"eV": 1.99, "percent_on_the_guest": 8}}, "-1": {"nearest_atoms_Å": {"Al": [1.7], "Ga": [2.43, 2.47, 2.53]}, "largest_move_of_a_host_atom_Å": 0.55, "the_cell's_moment_μB": 0, "highest_filled_orbital": {"eV": -0.29, "percent_on_the_guest": 25}, "lowest_empty_orbital": {"eV": 2.34, "percent_on_the_guest": 0}}}}}, "structure": {"host": {"relaxed_in": "r²SCAN", "relaxed_by": "our DFT code", "cell": {"a": 5.671}, "sites": [["Ga", "3c", 0, 0.5, 0.5], ["Al", "1a", 0, 0, 0], ["As", "4e", 0.2498, 0.2498, 0.2498]], "starting_structure": "an ordered model of a disordered alloy, made by putting other elements into a structure from the Materials Project or the Crystallography Open Database and relaxing it with the learned potential PET-OMat"}, "defect_in_r²SCAN": {"supercell_vectors_Å": [[-5.671, -5.671, 5.671], [-5.671, 5.671, 5.671], [-5.671, 0.0, -11.342]], "the_16_nearest_atoms_from_the_guest_by_charge_Å": {"+1": [["As", -0.71, -0.92, 1.02], ["Ga", 1.26, 1.0, -0.89], ["As", -0.51, 2.17, -2.06], ["Ga", -1.99, -2.23, -0.63], ["Ga", -1.98, 0.75, 2.31], ["As", 2.41, -0.75, -2.05], ["Al", 1.01, -2.17, 2.28], ["As", 2.42, 2.16, 0.85], ["As", -3.32, -0.71, -2.01], ["Ga", -1.89, 0.67, -3.45], ["As", -3.33, 2.13, 0.82], ["Ga", -1.9, 3.56, -0.58], ["As", -0.48, -3.55, -2.02], ["Al", 0.91, -2.13, -3.44], ["As", -0.46, 2.12, 3.65], ["Al", 0.94, 3.55, 2.24]], "-1": [["Al", 0.96, -0.97, -0.94], ["Ga", -1.51, 1.5, -1.23], ["Ga", 1.26, 1.52, 1.55], ["Ga", -1.55, -1.29, 1.57], ["As", -0.17, 0.16, -2.78], ["As", 2.79, 0.17, 0.21], ["As", -0.18, -2.8, 0.21], ["As", -2.99, 0.15, 0.19], ["As", -0.17, 2.99, 0.2], ["As", -0.17, 0.15, 3.01], ["As", 2.55, -2.58, -2.53], ["Ga", 1.28, 1.57, -4.12], ["Ga", 4.13, 1.57, -1.25], ["Ga", -1.57, -1.3, -4.13], ["Ga", -1.56, -4.17, -1.25], ["Ga", 4.15, -1.29, 1.6]]}}}, "notes": {"on all the methods": ["Charges from +1 to −1 were calculated, in a supercell of 48 atoms whose images lie 9.8 Å apart. There, at one mean-value k-point, away from Γ, VASP relaxed 92 defect structures with PBEsol, and then, with r²SCAN, the best at each charge that the defect held. A relaxation stops, often at its first step in the second functional, once it is predicted to gain under 4 meV more in the first or 8 meV in the second (16 after its first step), and that gain is counted. One that runs out of steps may have up to 50 meV left. The size correction (after Kumagai and Oba) uses a static permittivity of 12.6. Of the structures in PBEsol, 72 began from random places, at charges of +1, 0 and −1. An earlier best structure at each such charge was also relaxed further in PBEsol, towards a tolerance of 0.2 meV. Where PBEsol left other forms near the best there, the lowest few were relaxed in r²SCAN too. Last, three in PBEsol began from the best structure of a nearby charge. That stage found no clearly lower state that is counted. Since the first supercell's size can decide between close structures, three more of them, at a charge of +1, were relaxed in r²SCAN in a larger one too. No clearly lower state came of that.", "Only its likeliest places and some random ones were calculated, so a lower one may have been missed.", "Only the nearest neighbours are listed, so longer bonds may be left out.", "Every value leaves out spin–orbit coupling, which in r²SCAN narrows the host's gap by 0.10 eV (8%).", "The host was relaxed with its symmetry kept. On a coarser k-mesh that both codes took, VASP's gap with the supercell's PAW files differs from our DFT code's in HSE06 by −0.017 eV (−1.0%), and in DD-RSH-CAM by −0.084 eV (−4.5%). The conduction-band bottom is set by our DFT code's gap, so depths below it from VASP's cells would change by as much against VASP's own.", "DD-RSH-CAM's share of exact exchange comes from the electronic permittivity in r²SCAN, and wasn't made self-consistent. Fitted to the screening in the random-phase approximation on r²SCAN's bands, its inverse range is 1.20 Å⁻¹.", "The search can still miss a lower structure. In 91 settled defects of a random sample, twelve further random starting structures at each charge that they held lowered the least energy at some Fermi level by over 0.1 eV in 11, in r²SCAN's first supercell. The median of those falls was 0.4 eV (17% of the gap), and the largest 1.9 eV. Counting unstable charges too, 27 of 424 states fell by over 0.1 eV. This record's search had one more round than was tested there, and how often that still misses a structure wasn't measured.", "To scale any error here, 0.1 eV is 6% of this crystal's gap in HSE06. The tests and other runs of ours that the methods' notes cite mostly used earlier builds of the programs."], "on r²SCAN": ["Aligned by the mean electrostatic potential, HSE06's valence-band top lies 0.18 eV below r²SCAN's, and its conduction-band bottom 0.21 eV above r²SCAN's, whose gap is 1.28 eV with the supercell's settings. Unless it is said below, a deep level stays put while those edges move, so its depth changes by that edge's shift.", "With r²SCAN, VASP also relaxed the states that are stable or nearly so in a larger supercell, of 96 atoms whose images lie 13.9 Å apart, and corrected them likewise. That changed their energies by −0.03 eV at +1, −0.02 eV at 0 and −0.05 eV at −1. In that cell they and the perfect crystal were last relaxed with four k-points in place of one, which by itself changed their energies by up to 0.04 eV. The results include those changes, while the structures and the relaxation that follows a capture are the first cell's. Any other charge takes the change of the nearest one that was repeated. Counting from the valence-band top, the first cell alone gave (+1/−1) at 0.88 eV.", "The level (+1/−1) takes more than one electron at once (negative U), and there the charge 0 lies 0.49 eV higher.", "At a charge of +1, it has 1 As at 1.54 Å and 1 Ga at 1.84 Å. At a charge of −1, it has 1 Al at 1.66 Å.", "At a charge of 0 the defect can capture an electron from the conduction-band bottom, which frees 1.30 eV. The atoms then move, by 3.0 amu^½ Å in mass-weighted distance, and give 0.43 eV to phonons, so the emission peaks at 0.86 eV. Of that relaxation, 0.04 eV is the correction for the cell's size, mostly for the ions' polarisation beyond it. The motion and its forces are only those within the cell. By the forces that set off that motion, the phonons' mean energy is 26 meV, and so the Huang–Rhys factor is 16. That makes the band 0.25 eV wide at half its height in the cold, and 0.37 eV at 300 K. The two states' parabolas cross 0.43 eV up, which is the classical barrier to capture without light. Any error in HSE06's gap passes into these energies. This capture is at the level (0/−1), 0.38 eV above the valence-band top and 1.30 eV below the conduction-band bottom. That isn't among the levels above, since the state at a charge of 0 misses being stable by 0.49 eV where it comes nearest. In that state, with one unpaired electron and 43% of the atoms' spin on one H, it has 1 Al at 1.84 Å. Stiff modes rule the phonons' mean energy, so the Huang–Rhys factor is a lower bound. In our tests of an earlier version of this method in GaN, emission peaks were 0.15 to 0.9 eV too low, or 4 to 26% of its gap.", "H₂ is taken as no richer than at 1000 K and 1 bar, and all else is at 0 K.", "The chemical potentials rest on energies at 0 K in r²SCAN, by our DFT code, of the elements, the host and any competing phases, each relaxed within its symmetry and searched for lower magnetic states in small cells. Those phases were picked from lists of known and predicted crystals by earlier calculations and learned potentials' estimates, so one may have been missed. Unmeasured cells that seem to be only the host with a little of the guest weren't counted."], "on HSE06": ["Our DFT code then relaxed the perfect cell and three of the defect's structures in HSE06, on the same lattice. The perfect cell's atoms hardly moved. The valence-band top and the gap of 1.67 eV are HSE06's by our DFT code for the crystal's own cell, whose atoms were relaxed likewise, but on a k-mesh and with its symmetry kept. That hardly changed the gap.", "At each structure's end our DFT code searched for a lower electronic state, with the net spin free. The atoms were held in that search, so it can miss a state that is lower only once they have moved. For the states that count it found none more than 0.03 eV lower.", "With r²SCAN, VASP also relaxed the states that are stable or nearly so in a larger supercell, of 96 atoms whose images lie 13.9 Å apart, and corrected them likewise. That changed their energies by −0.03 eV at +1, −0.02 eV at 0 and −0.05 eV at −1. In that cell they and the perfect crystal were last relaxed with four k-points in place of one, which by itself changed their energies by up to 0.04 eV. HSE06 wasn't run in that cell, and its energies at those charges are given the same changes. Any other charge takes the change of the nearest one that was repeated.", "As the Fermi level rises through the gap, the defect's charge goes from +1 to −1. (+1/−1) lies 0.90 eV above the valence-band top and 0.77 eV below the conduction-band bottom. It takes more than one electron at once (negative U), and there the charge 0 lies 0.57 eV higher.", "Counting from the valence-band top, the study from r²SCAN's energies, in the same gap, has (+1/−1) at 0.87 eV.", "At a charge of +1, it has 1 As at 1.52 Å. At a charge of −1, it has 1 Al at 1.72 Å.", "The defect's own relaxation in HSE06 gained 0.01 eV at +1, 0.00 eV at 0 and 0.01 eV at −1.", "From H₂ gas at 1000 K and 1 bar, whatever else that would form, H⁺ costs 1.33 eV with the Fermi level at the valence-band top."], "on DD-RSH-CAM": ["Our DFT code then relaxed the perfect cell and three of the defect's structures in DD-RSH-CAM, on the same lattice. The perfect cell's atoms moved by up to 0.01 Å, which gained 0.01 eV, and the defect's structures were given the same moves beforehand. The valence-band top and the gap of 1.89 eV are DD-RSH-CAM's by our DFT code for the crystal's own cell, whose atoms were relaxed likewise, but on a k-mesh and with its symmetry kept. That widened the gap by 0.01 eV. DD-RSH-CAM's share of exact exchange falls from 100% at short range to 9% at long range, which is the inverse of the crystal's electronic permittivity, and is half way between at 0.4 Å.", "At each structure's end our DFT code searched for a lower electronic state, with the net spin free. The atoms were held in that search, so it can miss a state that is lower only once they have moved. For the states that count it found none more than 0.03 eV lower.", "With r²SCAN, VASP also relaxed the states that are stable or nearly so in a larger supercell, of 96 atoms whose images lie 13.9 Å apart, and corrected them likewise. That changed their energies by −0.03 eV at +1, −0.02 eV at 0 and −0.05 eV at −1. In that cell they and the perfect crystal were last relaxed with four k-points in place of one, which by itself changed their energies by up to 0.04 eV. DD-RSH-CAM wasn't run in that cell, and its energies at those charges are given the same changes. Any other charge takes the change of the nearest one that was repeated.", "As the Fermi level rises through the gap, the defect's charge goes from +1 to −1. (+1/−1) lies 0.91 eV above the valence-band top and 0.98 eV below the conduction-band bottom. It takes more than one electron at once (negative U), and there the charge 0 lies 0.54 eV higher.", "Counting from the valence-band top, the study from r²SCAN's energies, in HSE06's gap of 1.7 eV, has (+1/−1) at 0.87 eV. That puts (+1/−1) 0.80 eV below HSE06's conduction-band bottom.", "At a charge of +1, it has 1 As at 1.51 Å. At a charge of −1, it has 1 Al at 1.70 Å.", "The defect's own relaxation in DD-RSH-CAM gained 0.01 eV at +1, 0.00 eV at 0 and 0.01 eV at −1.", "From H₂ gas at 1000 K and 1 bar, whatever else that would form, H⁺ costs 1.34 eV with the Fermi level at the valence-band top."]}, "run_times": ["HSE06 single point, with a search for lower states, in our DFT code (48 atoms): 288 s on 8 vCPUs (AMD EPYC).", "HSE06 relaxation, with a search for lower states, in our DFT code, 4 runs (48 to 49 atoms): 244 to 310 s each on 8 vCPUs (AMD EPYC, Intel Xeon).", "HSE06 band edges of the host in our DFT code, 2 runs (8 atoms): 12 to 20 s each on 16 vCPUs (AMD EPYC).", "HSE06 relaxation of the host's own cell in our DFT code (8 atoms): 14 s on 8 vCPUs (AMD EPYC).", "DD-RSH-CAM single point, with a search for lower states, in our DFT code (48 atoms): 351 s on 8 vCPUs (AMD EPYC).", "DD-RSH-CAM relaxation, with a search for lower states, in our DFT code, 4 runs (48 to 49 atoms): 218 to 1,605 s each on 8 vCPUs (AMD EPYC, Intel Xeon).", "DD-RSH-CAM band edges of the host in our DFT code, 2 runs (8 atoms): 13 to 18 s each on 16 vCPUs (AMD EPYC).", "DD-RSH-CAM relaxation of the host's own cell in our DFT code (8 atoms): 29 s on 8 vCPUs (Intel Xeon).", "HSE06 single point of a reference in our DFT code (2 atoms): 5 s on 8 vCPUs (AMD EPYC).", "DD-RSH-CAM single point of a reference in our DFT code (2 atoms): 11 s on 8 vCPUs (Intel Xeon).", "r²SCAN single point, with a search for lower states, in our DFT code, 3 runs (48 to 49 atoms): 48 to 59 s each on 8 vCPUs (AMD EPYC, Intel Xeon).", "r²SCAN single point of a reference in our DFT code (2 atoms): 4 s on 8 vCPUs (AMD EPYC).", "G₀W₀ of the host in our DFT code (8 atoms): 10 s on 16 vCPUs (AMD EPYC).", "G₀W₀ of a doped supercell in our DFT code, 2 runs (49 atoms): 46 s each on 16 vCPUs (AMD EPYC)."]}